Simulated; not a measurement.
{"formula": "YBi2SbO8", "space_group": "Cmmm", "property": "electric field gradients and quadrupole couplings", "method": {"name": "r²SCAN", "program": "dft", "known_error": "In our tests on 74 crystals, 83 quadrupole couplings of various elements lay typically 10% from the measured ones, and within 25% four times in five, though small ones can be far off."}, "notes": ["The gradients are for atoms at rest. Vzz is the tensor's principal value of largest size. A coupling is the size of eQVzz/h, for the isotope's tabulated quadrupole moment Q (Stone, IAEA, INDC(NDS)-0833, 2021, and for Bi arXiv:2503.19488). A site's number counts its element's sites in the structure's order. The gradients are calculated with harder PAW data than usual, which can change the gradients at elements other than Bi by about a tenth.", "Spin–orbit coupling is left out, which can move the gradients at and beside Bi and Sb. In our tests it moved some heavy elements' by next to nothing, and Bi's in Bi₂Se₃ by over half."], "caution": "Some of these results are doubtful; see the notes after them.", "structure": {"cell": {"a": 7.032, "b": 7.067, "c": 6.885}, "sites": [["Y", "2a", 0, 0, 0], ["Bi", "4l", 0, 0.5, 0.2548], ["Sb", "2d", 0, 0, 0.5], ["O", "4i", 0, 0.3158, 0], ["O", "4j", 0, 0.2859, 0.5], ["O", "8o", 0.1836, 0, 0.2779]], "relaxed_in": "r²SCAN", "starting_structure": "a calculated one from the Alexandria database"}, "values": {"sites": {"Y": {"Vzz_1e21_V_per_m2": 14.5, "asymmetry": 0.01}, "Bi": {"Vzz_1e21_V_per_m2": -12.5, "asymmetry": 0.76, "Vzz_axis": "along c", "isotope": "209Bi", "quadrupole_coupling_size_MHz": 127, "highest_NQR_line_MHz": 20.2}, "Sb": {"Vzz_1e21_V_per_m2": -5.59, "asymmetry": 0.16, "isotope": "121Sb", "quadrupole_coupling_size_MHz": 73.4, "highest_NQR_line_MHz": 21.9}, "O1": {"Vzz_1e21_V_per_m2": 12.4, "asymmetry": 0.09, "isotope": "17O", "quadrupole_coupling_size_MHz": 7.7, "highest_NQR_line_MHz": 2.31}, "O2": {"Vzz_1e21_V_per_m2": -12.6, "asymmetry": 0.19, "isotope": "17O", "quadrupole_coupling_size_MHz": 7.78, "highest_NQR_line_MHz": 2.32}, "O3": {"Vzz_1e21_V_per_m2": 10.5, "asymmetry": 0.56, "isotope": "17O", "quadrupole_coupling_size_MHz": 6.52, "highest_NQR_line_MHz": 1.85}}}, "ground_state": {"method": "r²SCAN", "program": "dft", "energy_above_hull_meV_per_atom": 103, "magnetic_order": "none"}, "notes_on_the_results": {"notes": ["By Löwdin's projections, Bi's p orbital along the axis of Vzz holds 0.54 electrons, and the two across it 0.52 each on average. These counts move charge from anions to cations, so they compare only between sites with like neighbours, and to about 0.03 electron. In our tests an imbalance of under 0.2 electron followed the gradient poorly.", "At Y, Sb, O1, O2 and O3, a coarser mesh of k-points may change the gradient by up to a quarter, or by 0.04 × 10²¹ V/m² where it is small.", "The remaining notes are on the crystal's structure and ground state.", "By the formula's charges, its Bi has a partly filled s shell, so in the real crystal those ions may split into two valences and open a gap. In our tests BaBiO₃, SrBiO₃ and BiO₂ were metals with one Bi site, but had gaps in lower forms with two."]}, "run_times": {"this_property": ["r²SCAN single point with electric field gradients (12 atoms, 1,134 k-points, 800 eV cutoff): 28 s on 16 vCPUs (AMD EPYC).", "r²SCAN single point with electric field gradients (12 atoms, 500 k-points, 800 eV cutoff): 65 s on 4 vCPUs (AMD EPYC).", "r²SCAN single point (12 atoms, 500 k-points): 33 s on 4 vCPUs (AMD EPYC).", "Together these used 14 vCPU-minutes."]}}